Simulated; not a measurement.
{"formula": "SrB5O7F3", "space_group": "Cmc2_1", "property": "Pockels effect", "method": {"name": "r²SCAN perturbation theory for χ⁽²⁾, the Raman tensors, the Born charges and the vibrations at Γ, in a clamped cell at 0 K and at low optical frequency", "program": "The DFT code, with our own scripts for combining those by Veithen, Gonze and Ghosez's formula", "known_error": "In our tests on ten bulk crystals with gaps over 1.5 eV in r²SCAN, a main entry was typically 16% from the measured one and 0.6 to 1.3 times it, but three or four times off against films of AlN and GaN, and other entries were rougher."}, "notes": ["r is in Voigt's notation, with x, y and z along a, b and c. Symmetry gives the entries that aren't listed, and all change sign in the inverted crystal.", "Each largest value is over all polarisations of the light and directions of the field. The field's sense, which isn't given, is the one that makes r positive, and its parts' signs follow that.", "A field E changes the refractive index n by −n³rE/2.", "A direction in square brackets is a lattice vector's.", "The remaining notes are on the crystal's structure and ground state.", "The gap in r²SCAN is typically 20 to 30% too narrow, by our tests."], "caution": "The crystal's structure or ground state is in some doubt; see the notes after the results.", "structure": {"cell": {"a": 10.018, "b": 8.666, "c": 8.096}, "sites": [["Sr", "4a", 0, 0.2417, 0], ["B", "4a", 0, 0.1744, 0.3833], ["B", "8b", 0.1349, 0.3559, 0.5792], ["B", "8b", 0.2339, 0.2338, 0.3262], ["O", "4a", 0, 0.3082, 0.5037], ["O", "8b", 0.1145, 0.1765, 0.2761], ["O", "8b", 0.1493, 0.2881, 0.7417], ["O", "8b", 0.243, 0.3136, 0.471], ["F", "4a", 0, 0.0384, 0.481], ["F", "8b", 0.1316, 0.4806, 0.0928]], "relaxed_in": "r²SCAN", "starting_structure": "a calculated one from the Open Quantum Materials Database"}, "values": {"largest_r_pm_per_V": 1.31, "largest_n3r_pm_per_V": 4.91, "largest_n3r_over_the_permittivity_along_the_field_pm_per_V": 0.95, "of_the_largest_r": {"light_polarised": "along [101]", "field": "at θ = 74° from z and φ = 0° from x", "electrons_part_pm_per_V": 0.74, "ions_part_pm_per_V": 0.57, "clamped_permittivity_along_the_field": 5.2, "vibrations_that_give_most": [{"frequency_cm-1": 92, "part_pm_per_V": 0.22, "kinetic_energy": "49% on F and 37% on O"}]}, "r_pm_per_V": {"r51": 1.29, "r13": 1.05, "r33": -0.68, "r42": -0.33, "r23": -0.04}, "electrons_parts_pm_per_V": {"r51": 0.73, "r13": 0.71, "r33": -0.6, "r42": -0.28, "r23": -0.31}, "ions_parts_pm_per_V": {"r51": 0.56, "r13": 0.34, "r33": -0.07, "r42": -0.05, "r23": 0.27}, "refractive_indices_for_light_polarised": {"along a": 1.56, "along b": 1.462, "along c": 1.54}}, "ground_state": {"method": "r²SCAN", "program": "dft", "energy_above_hull_meV_per_atom": 0, "magnetic_order": "none"}, "notes_on_the_results": {"notes": ["The electrons' response keeps r²SCAN's own gap, which is about 7.4 eV on its k-mesh, though a mesh can miss the band edges. The cell is clamped, as above its acoustic resonances, so the part that a piezoelectric strain adds is left out.", "The product n³r is largest for about the same light and field as r.", "The ratio of n³r to the clamped permittivity along the field is largest for about the same light and field as r.", "The remaining notes are on the crystal's structure and ground state.", "The crystal's relaxation moved far from the starting structure."]}, "run_times": {"this_property": ["r²SCAN DFPT Raman tensors and χ⁽²⁾ with their ground state (32 atoms, 18 k-points, 3×3×3 k-mesh for the density and further k-points of its own for the field's response): 55 s on 16 vCPUs (AMD EPYC).", "r²SCAN DFPT Γ-point phonons, permittivity and Born charges with their ground state (32 atoms, 32 k-points, further k-points of its own for the field's response): 86 s on 16 vCPUs (AMD EPYC).", "Together these used 38 vCPU-minutes."]}}